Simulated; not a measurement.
{"material": "amorphous Lu₀.₇Sn₀.₃O₁.₆₅ on GaN", "family": "amorphous insulators on GaN and silicon carbide", "design": {"channel": "GaN", "host": "Lu", "guest": "Sn", "share": 0.3, "nitrogen": 0}, "what": "one periodic stack of amorphous Lu₀.₇Sn₀.₃O₁.₆₅ and GaN(0001), with two interfaces", "formula": "Ga120Lu28Sn12H18N120O75", "method": "Quenched from the melt with the learned potential PET-MAD, and partly relaxed in r²SCAN with the channel's inner planes held. The barriers use this stack's line-up, HSE06 edges for the channel, and dielectric-dependent PBE0 edges for the vibrating glass. The channel is two mirrored halves, whose backs are capped with hydrogen and face each other across a gap.", "check_against_measurements": {"summary": "Barriers for holes were compared with 18 photoemission values from three groups, mostly of simple oxides on GaN. A change of insulator within one group's values was 0.63 eV off, against 1.03 eV for predicting no change, but among the metal oxides alone it was hardly better than predicting no change. Barriers for electrons failed the same check (1.6 eV off, no better than no change), and oxynitrides, the interface's own dipole and the other properties are unchecked.", "properties": {"barrier for holes": {"bar": "missed, with an error in a change of 0.63 eV, where 0.5 was allowed and predicting no change gives 1.03", "least_change_taken_as_resolved": "0.65 eV"}}, "failed": {"barrier for electrons": "an error in a change of 1.63 eV, against a bar of 0.50 and 1.60 for predicting no change"}}, "known_limit": "Against 12 measured cases on GaN and SiC, ten of this method's conduction edges were within about 0.8 eV, as often high as low. MgO's was about 3 eV too low, and that of an oxide of Al and Ti 1.5 eV too high. So a change in the barrier for electrons between insulators was no better than predicting none.", "caveats": ["By our own rule, a cell is partly crystallised if its cations' strongest Bragg peak is over half a perfect crystal's. Glassy ones have 0.15 to 0.4 of it, and some lie between.", "The hybrid's gaps of these glasses can miss those of real films by about 2 eV either way. Silica's is 9.9 eV against a measured 8.9 (Afanas'ev and Stesmans, 2000), and MgO's barriers on GaN are 2.3 eV for holes and 0.1 for electrons, against a measured 1.2 and 2.8 (Supardan and colleagues, 2019)."], "quench_ps": 13.8, "partly_crystallised": false, "strongest_bragg_peak_of_the_cations": 0.265, "barriers_ev": {"electrons": 0.272, "holes": 1.117}, "r2scan_gap_at_one_k_point_ev": 1.896, "largest_force_left_ev_angstrom": 0.358, "structure_from_learned_potential": {"lattice_angstrom": [[9.567, 5.524, 0.0], [-9.567, 5.524, 0.0], [0.0, 0.0, 45.147]], "sites_fractional": [["Ga", 0.9954, 0.5036, 0.6229], ["Ga", 0.1626, 0.8336, 0.6214], ["Ga", 0.9993, 0.0057, 0.622], ["Ga", 0.1616, 0.3344, 0.6208], ["Ga", 0.3307, 0.6705, 0.622], ["Ga", 0.3348, 0.1679, 0.622], ["Ga", 0.4988, 0.4997, 0.62], ["Ga", 0.6647, 0.8313, 0.6225], ["Ga", 0.5019, 0.0039, 0.6212], ["Ga", 0.6686, 0.3404, 0.6214], ["Ga", 0.8321, 0.6667, 0.621], ["Ga", 0.8333, 0.17, 0.6221], ["N", 0.1641, 0.6691, 0.6068], ["N", 0.3329, 0.0001, 0.6075], ["N", 0.1672, 0.1696, 0.6075], ["N", 0.3305, 0.5017, 0.6078], ["N", 0.5009, 0.8358, 0.6078], ["N", 0.4984, 0.3343, 0.6063], ["N", 0.6651, 0.6675, 0.607], ["N", 0.8301, 0.0, 0.6079], ["N", 0.6675, 0.1698, 0.6075], ["N", 0.8334, 0.5045, 0.6061], ["N", 0.9979, 0.8376, 0.6076], ["N", 0.9971, 0.3354, 0.6072], ["Ga", 0.166, 0.6667, 0.5643], ["Ga", 0.3332, 0.9999, 0.5643], ["Ga", 0.167, 0.167, 0.5643], ["Ga", 0.3328, 0.5003, 0.5643], ["Ga", 0.5002, 0.8336, 0.5644], ["Ga", 0.5, 0.3332, 0.5638], ["Ga", 0.6668, 0.667, 0.564], ["Ga", 0.8328, 0.9999, 0.5645], ["Ga", 0.6671, 0.1672, 0.5643], ["Ga", 0.8337, 0.5006, 0.5638], ["Ga", 0.9998, 0.8339, 0.5643], ["Ga", 0.9993, 0.3338, 0.5642], ["N", 0.0, 0.5, 0.5498], ["N", 0.1667, 0.8333, 0.5498], ["N", 0.0, 0.0, 0.5498], ["N", 0.1667, 0.3333, 0.5498], ["N", 0.3333, 0.6667, 0.5498], ["N", 0.3333, 0.1667, 0.5498], ["N", 0.5, 0.5, 0.5498], ["N", 0.6667, 0.8333, 0.5498], ["N", 0.5, 0.0, 0.5498], ["N", 0.6667, 0.3333, 0.5498], ["N", 0.8333, 0.6667, 0.5498], ["N", 0.8333, 0.1667, 0.5498], ["Ga", 0.0, 0.5, 0.5064], ["Ga", 0.1667, 0.8333, 0.5064], ["Ga", 0.0, 0.0, 0.5064], ["Ga", 0.1667, 0.3333, 0.5064], ["Ga", 0.3333, 0.6667, 0.5064], ["Ga", 0.3333, 0.1667, 0.5064], ["Ga", 0.5, 0.5, 0.5064], ["Ga", 0.6667, 0.8333, 0.5064], ["Ga", 0.5, 0.0, 0.5064], ["Ga", 0.6667, 0.3333, 0.5064], ["Ga", 0.8333, 0.6667, 0.5064], ["Ga", 0.8333, 0.1667, 0.5064], ["N", 0.1667, 0.6667, 0.4922], ["N", 0.3333, 1.0, 0.4922], ["N", 0.1667, 0.1667, 0.4922], ["N", 0.3333, 0.5, 0.4922], ["N", 0.5, 0.8333, 0.4922], ["N", 0.5, 0.3333, 0.4922], ["N", 0.6667, 0.6667, 0.4922], ["N", 0.8333, 1.0, 0.4922], ["N", 0.6667, 0.1667, 0.4922], ["N", 0.8333, 0.5, 0.4922], ["N", 0.0, 0.8333, 0.4922], ["N", 1.0, 0.3333, 0.4922], ["Ga", 0.1667, 0.6667, 0.4489], ["Ga", 0.3333, 1.0, 0.4489], ["Ga", 0.1667, 0.1667, 0.4489], ["Ga", 0.3333, 0.5, 0.4489], ["Ga", 0.5, 0.8333, 0.4489], ["Ga", 0.5, 0.3333, 0.4489], ["Ga", 0.6667, 0.6667, 0.4489], ["Ga", 0.8333, 1.0, 0.4489], ["Ga", 0.6667, 0.1667, 0.4489], ["Ga", 0.8333, 0.5, 0.4489], ["Ga", 0.0, 0.8333, 0.4489], ["Ga", 1.0, 0.3333, 0.4489], ["N", 0.0, 0.5, 0.4347], ["N", 0.1667, 0.8333, 0.4347], ["N", 0.0, 0.0, 0.4347], ["N", 0.1667, 0.3333, 0.4347], ["N", 0.3333, 0.6667, 0.4347], ["N", 0.3333, 0.1667, 0.4347], ["N", 0.5, 0.5, 0.4347], ["N", 0.6667, 0.8333, 0.4347], ["N", 0.5, 0.0, 0.4347], ["N", 0.6667, 0.3333, 0.4347], ["N", 0.8333, 0.6667, 0.4347], ["N", 0.8333, 0.1667, 0.4347], ["Ga", 0.0, 0.5, 0.3914], ["Ga", 0.1667, 0.8333, 0.3914], ["Ga", 0.0, 0.0, 0.3914], ["Ga", 0.1667, 0.3333, 0.3914], ["Ga", 0.3333, 0.6667, 0.3914], ["Ga", 0.3333, 0.1667, 0.3914], ["Ga", 0.5, 0.5, 0.3914], ["Ga", 0.6667, 0.8333, 0.3914], ["Ga", 0.5, 0.0, 0.3914], ["Ga", 0.6667, 0.3333, 0.3914], ["Ga", 0.8333, 0.6667, 0.3914], ["Ga", 0.8333, 0.1667, 0.3914], ["N", 0.1667, 0.6667, 0.3772], ["N", 0.3333, 1.0, 0.3772], ["N", 0.1667, 0.1667, 0.3772], ["N", 0.3333, 0.5, 0.3772], ["N", 0.5, 0.8333, 0.3772], ["N", 0.5, 0.3333, 0.3772], ["N", 0.6667, 0.6667, 0.3772], ["N", 0.8333, 1.0, 0.3772], ["N", 0.6667, 0.1667, 0.3772], ["N", 0.8333, 0.5, 0.3772], ["N", 0.0, 0.8333, 0.3772], ["N", 1.0, 0.3333, 0.3772], ["H", 0.3333, 1.0, 0.3546], ["H", 0.1667, 0.1667, 0.3546], ["H", 0.3333, 0.5, 0.3546], ["H", 0.5, 0.8333, 0.3546], ["H", 0.6667, 0.6667, 0.3546], ["H", 0.6667, 0.1667, 0.3546], ["H", 0.8333, 0.5, 0.3546], ["H", 0.0, 0.8333, 0.3546], ["H", 1.0, 0.3333, 0.3546], ["Ga", 0.9994, 0.5044, 0.998], ["Ga", 0.1677, 0.8351, 0.0016], ["Ga", 0.9998, 0.0043, 0.0002], ["Ga", 0.1681, 0.3338, 0.0064], ["Ga", 0.3326, 0.6651, 0.9976], ["Ga", 0.333, 0.1634, 0.0], ["Ga", 0.5041, 0.4996, 0.9976], ["Ga", 0.6627, 0.8273, 0.0001], ["Ga", 0.497, 0.996, 0.9994], ["Ga", 0.6685, 0.3358, 0.0022], ["Ga", 0.8351, 0.6705, 0.0003], ["Ga", 0.8304, 0.1626, 0.9988], ["N", 0.1659, 0.6645, 0.0138], ["N", 0.3343, 0.0004, 0.015], ["N", 0.1695, 0.1679, 0.0155], ["N", 0.3371, 0.4997, 0.0139], ["N", 0.4961, 0.8283, 0.0143], ["N", 0.4982, 0.3313, 0.0142], ["N", 0.666, 0.6638, 0.0147], ["N", 0.8299, 0.9985, 0.0141], ["N", 0.666, 0.1651, 0.0142], ["N", 0.8362, 0.5036, 0.015], ["N", 0.0017, 0.8395, 0.0148], ["N", 0.9985, 0.3339, 0.0123], ["Ga", 0.1669, 0.666, 0.0569], ["Ga", 0.3341, 0.0002, 0.0577], ["Ga", 0.1674, 0.1654, 0.0585], ["Ga", 0.3363, 0.5022, 0.0575], ["Ga", 0.4993, 0.8325, 0.0571], ["Ga", 0.4994, 0.3335, 0.0572], ["Ga", 0.6666, 0.6661, 0.0573], ["Ga", 0.8325, 0.9995, 0.0572], ["Ga", 0.666, 0.1658, 0.0572], ["Ga", 0.8342, 0.5011, 0.0576], ["Ga", 0.0001, 0.8341, 0.0576], ["Ga", 0.998, 0.3336, 0.0574], ["N", 0.0, 0.5, 0.0717], ["N", 0.1667, 0.8333, 0.0717], ["N", 0.0, 0.0, 0.0717], ["N", 0.1667, 0.3333, 0.0717], ["N", 0.3333, 0.6667, 0.0717], ["N", 0.3333, 0.1667, 0.0717], ["N", 0.5, 0.5, 0.0717], ["N", 0.6667, 0.8333, 0.0717], ["N", 0.5, 0.0, 0.0717], ["N", 0.6667, 0.3333, 0.0717], ["N", 0.8333, 0.6667, 0.0717], ["N", 0.8333, 0.1667, 0.0717], ["Ga", 0.0, 0.5, 0.1151], ["Ga", 0.1667, 0.8333, 0.1151], ["Ga", 0.0, 0.0, 0.1151], ["Ga", 0.1667, 0.3333, 0.1151], ["Ga", 0.3333, 0.6667, 0.1151], ["Ga", 0.3333, 0.1667, 0.1151], ["Ga", 0.5, 0.5, 0.1151], ["Ga", 0.6667, 0.8333, 0.1151], ["Ga", 0.5, 0.0, 0.1151], ["Ga", 0.6667, 0.3333, 0.1151], ["Ga", 0.8333, 0.6667, 0.1151], ["Ga", 0.8333, 0.1667, 0.1151], ["N", 0.1667, 0.6667, 0.1292], ["N", 0.3333, 1.0, 0.1292], ["N", 0.1667, 0.1667, 0.1292], ["N", 0.3333, 0.5, 0.1292], ["N", 0.5, 0.8333, 0.1292], ["N", 0.5, 0.3333, 0.1292], ["N", 0.6667, 0.6667, 0.1292], ["N", 0.8333, 1.0, 0.1292], ["N", 0.6667, 0.1667, 0.1292], ["N", 0.8333, 0.5, 0.1292], ["N", 0.0, 0.8333, 0.1292], ["N", 1.0, 0.3333, 0.1292], ["Ga", 0.1667, 0.6667, 0.1726], ["Ga", 0.3333, 1.0, 0.1726], ["Ga", 0.1667, 0.1667, 0.1726], ["Ga", 0.3333, 0.5, 0.1726], ["Ga", 0.5, 0.8333, 0.1726], ["Ga", 0.5, 0.3333, 0.1726], ["Ga", 0.6667, 0.6667, 0.1726], ["Ga", 0.8333, 1.0, 0.1726], ["Ga", 0.6667, 0.1667, 0.1726], ["Ga", 0.8333, 0.5, 0.1726], ["Ga", 0.0, 0.8333, 0.1726], ["Ga", 1.0, 0.3333, 0.1726], ["N", 0.0, 0.5, 0.1868], ["N", 0.1667, 0.8333, 0.1868], ["N", 0.0, 0.0, 0.1868], ["N", 0.1667, 0.3333, 0.1868], ["N", 0.3333, 0.6667, 0.1868], ["N", 0.3333, 0.1667, 0.1868], ["N", 0.5, 0.5, 0.1868], ["N", 0.6667, 0.8333, 0.1868], ["N", 0.5, 0.0, 0.1868], ["N", 0.6667, 0.3333, 0.1868], ["N", 0.8333, 0.6667, 0.1868], ["N", 0.8333, 0.1667, 0.1868], ["Ga", 0.0, 0.5, 0.2301], ["Ga", 0.1667, 0.8333, 0.2301], ["Ga", 0.0, 0.0, 0.2301], ["Ga", 0.1667, 0.3333, 0.2301], ["Ga", 0.3333, 0.6667, 0.2301], ["Ga", 0.3333, 0.1667, 0.2301], ["Ga", 0.5, 0.5, 0.2301], ["Ga", 0.6667, 0.8333, 0.2301], ["Ga", 0.5, 0.0, 0.2301], ["Ga", 0.6667, 0.3333, 0.2301], ["Ga", 0.8333, 0.6667, 0.2301], ["Ga", 0.8333, 0.1667, 0.2301], ["N", 0.1667, 0.6667, 0.2443], ["N", 0.3333, 1.0, 0.2443], ["N", 0.1667, 0.1667, 0.2443], ["N", 0.3333, 0.5, 0.2443], ["N", 0.5, 0.8333, 0.2443], ["N", 0.5, 0.3333, 0.2443], ["N", 0.6667, 0.6667, 0.2443], ["N", 0.8333, 1.0, 0.2443], ["N", 0.6667, 0.1667, 0.2443], ["N", 0.8333, 0.5, 0.2443], ["N", 0.0, 0.8333, 0.2443], ["N", 1.0, 0.3333, 0.2443], ["H", 0.3333, 1.0, 0.2669], ["H", 0.1667, 0.1667, 0.2669], ["H", 0.3333, 0.5, 0.2669], ["H", 0.5, 0.8333, 0.2669], ["H", 0.6667, 0.6667, 0.2669], ["H", 0.6667, 0.1667, 0.2669], ["H", 0.8333, 0.5, 0.2669], ["H", 0.0, 0.8333, 0.2669], ["H", 1.0, 0.3333, 0.2669], ["O", 0.9948, 0.5087, 0.6621], ["O", 0.0003, 0.3287, 0.7184], ["O", 0.5045, 0.2141, 0.77], ["O", 0.2222, 0.2803, 0.8532], ["O", 0.3087, 0.2508, 0.9069], ["O", 0.6766, 0.5175, 0.7786], ["Sn", 0.6592, 0.6507, 0.6848], ["Lu", 0.5037, 0.3199, 0.933], ["O", 0.6737, 0.3559, 0.6605], ["Lu", 0.3205, 0.8583, 0.6858], ["O", 0.9215, 0.3335, 0.8392], ["O", 0.8561, 0.7002, 0.9605], ["Lu", 0.7916, 0.4831, 0.8746], ["O", 0.4233, 0.26, 0.7165], ["O", 0.3194, 0.1531, 0.959], ["O", 0.8458, 0.0251, 0.7162], ["O", 0.8148, 0.323, 0.7854], ["Lu", 0.3309, 0.9415, 0.9243], ["O", 0.2187, 0.4725, 0.8918], ["Lu", 0.5346, 0.0362, 0.7586], ["Sn", 0.0274, 0.9556, 0.8072], ["O", 0.3544, 0.9775, 0.7274], ["O", 0.5638, 0.0979, 0.8195], ["Lu", 0.6852, 0.6692, 0.9276], ["Sn", 0.8047, 0.3192, 0.9366], ["Lu", 0.3374, 0.9413, 0.8213], ["O", 0.1374, 0.9519, 0.9129], ["Sn", 0.9758, 0.4992, 0.8098], ["O", 0.3205, 0.6839, 0.6619], ["O", 0.3487, 0.3424, 0.7654], ["Lu", 0.6286, 0.3252, 0.8113], ["O", 0.5252, 0.4943, 0.9578], ["O", 0.0177, 0.1176, 0.8942], ["O", 0.7192, 0.7833, 0.8457], ["O", 0.8092, 0.1632, 0.9576], ["O", 0.005, 0.024, 0.6632], ["O", 0.3516, 0.1776, 0.6621], ["O", 0.8348, 0.1545, 0.6631], ["O", 0.6552, 0.8148, 0.6643], ["Sn", 0.8652, 0.9515, 0.8674], ["Sn", 0.2825, 0.2851, 0.8097], ["Lu", 0.1865, 0.7614, 0.7545], ["O", 0.6607, 0.1551, 0.719], ["O", 0.8907, 0.3749, 0.8977], ["O", 0.5266, 0.689, 0.778], ["Sn", 0.0129, 0.6983, 0.9355], ["O", 0.7456, 0.8694, 0.904], ["Lu", 0.5432, 0.791, 0.8667], ["O", 0.2413, 0.5764, 0.7637], ["O", 0.2942, 0.6004, 0.96], ["O", 0.4635, 0.8589, 0.9063], ["O", 0.3768, 0.7934, 0.8419], ["O", 0.2835, 0.4649, 0.7161], ["Lu", 0.149, 0.5167, 0.6875], ["Lu", 0.8571, 0.6644, 0.7512], ["O", 0.9388, 0.0702, 0.8286], ["O", 0.5512, 0.8465, 0.7261], ["Lu", 0.541, 0.2056, 0.6871], ["Lu", 0.3371, 0.6415, 0.8072], ["O", 0.1364, 0.8637, 0.7926], ["Lu", 0.7421, 0.8854, 0.7522], ["O", 0.3734, 0.8503, 0.7821], ["O", 0.0175, 0.907, 0.8517], ["O", 0.2564, 0.6966, 0.7161], ["O", 0.6769, 0.3531, 0.9618], ["O", 0.1903, 0.3988, 0.803], ["O", 0.4988, 0.5046, 0.6614], ["Lu", 0.1557, 0.3461, 0.7541], ["O", 0.1531, 0.8454, 0.6624], ["Sn", 0.3117, 0.6405, 0.9176], ["O", 0.5419, 0.5689, 0.7227], ["Sn", 0.41, 0.6484, 0.7372], ["O", 0.7174, 0.4532, 0.7246], ["O", 0.6096, 0.1767, 0.9168], ["O", 0.9806, 0.5721, 0.7517], ["Sn", 0.1416, 0.1134, 0.9319], ["O", 0.4816, 0.9679, 0.9599], ["O", 0.1827, 0.7193, 0.9125], ["Lu", 0.6706, 0.9925, 0.69], ["O", 0.4536, 0.601, 0.8401], ["O", 0.7181, 0.0309, 0.7753], ["O", 0.2638, 0.0995, 0.8228], ["O", 0.1485, 0.179, 0.7155], ["O", 0.602, 0.473, 0.8986], ["Lu", 0.3291, 0.3352, 0.6865], ["O", 0.0113, 0.0831, 0.9635], ["Lu", 0.576, 0.1106, 0.8709], ["Sn", 0.9921, 0.1713, 0.6899], ["O", 0.3578, 0.0163, 0.8743], ["O", 0.4834, 0.6339, 0.9032], ["O", 0.0755, 0.8631, 0.7313], ["O", 0.5101, 0.0115, 0.6635], ["O", 0.8294, 0.6857, 0.6619], ["Lu", 0.8339, 0.3552, 0.7376], ["O", 0.1169, 0.124, 0.7787], ["O", 0.7152, 0.0277, 0.8621], ["O", 0.873, 0.6558, 0.9049], ["O", 0.9706, 0.5036, 0.9568], ["O", 0.8483, 0.8163, 0.784], ["Lu", 0.7866, 0.135, 0.8161], ["O", 0.8032, 0.7613, 0.7163], ["O", 0.6525, 0.8123, 0.9602], ["O", 0.1684, 0.8351, 0.9615], ["O", 0.8183, 0.5295, 0.8284], ["Lu", 0.0502, 0.3086, 0.8705], ["Lu", 0.9955, 0.8564, 0.6877], ["Lu", 0.4092, 0.4472, 0.8749], ["O", 0.6211, 0.303, 0.8584], ["Lu", 0.2449, 0.0901, 0.7433], ["O", 0.4845, 0.3997, 0.8237], ["Sn", 0.5394, 0.3973, 0.7477], ["Lu", 0.633, 0.6322, 0.8119], ["O", 0.1502, 0.3319, 0.6631], ["Lu", 0.6513, 0.966, 0.9339], ["Lu", 0.2079, 0.082, 0.8699]]}, "structure_after_r2scan": {"lattice_angstrom": [[9.567, 5.524, 0.0], [-9.567, 5.524, 0.0], [0.0, 0.0, 45.147]], "sites_fractional": [["Ga", 0.9951, 0.4971, 0.6214], ["Ga", 0.1641, 0.8314, 0.6207], ["Ga", 0.9983, 0.9992, 0.6224], ["Ga", 0.1605, 0.3278, 0.6213], ["Ga", 0.3285, 0.663, 0.6229], ["Ga", 0.3337, 0.1637, 0.6211], ["Ga", 0.4976, 0.495, 0.6195], ["Ga", 0.6641, 0.8258, 0.6215], ["Ga", 0.4997, 0.9967, 0.6208], ["Ga", 0.6681, 0.3365, 0.6219], ["Ga", 0.833, 0.6627, 0.6203], ["Ga", 0.8332, 0.1657, 0.6227], ["N", 0.1647, 0.6654, 0.6071], ["N", 0.3334, 0.9969, 0.6071], ["N", 0.165, 0.1636, 0.6076], ["N", 0.3287, 0.4962, 0.6081], ["N", 0.4984, 0.8286, 0.608], ["N", 0.4985, 0.3306, 0.6062], ["N", 0.6652, 0.6626, 0.6068], ["N", 0.8302, 0.9958, 0.6081], ["N", 0.6669, 0.1651, 0.6081], ["N", 0.8319, 0.4994, 0.606], ["N", 0.9981, 0.8335, 0.6074], ["N", 0.997, 0.3285, 0.607], ["Ga", 0.1664, 0.6664, 0.5643], ["Ga", 0.3335, 0.9997, 0.564], ["Ga", 0.1665, 0.1664, 0.5643], ["Ga", 0.3322, 0.4996, 0.5644], ["Ga", 0.4995, 0.8324, 0.5644], ["Ga", 0.5002, 0.3328, 0.5637], ["Ga", 0.6668, 0.6664, 0.5637], ["Ga", 0.8331, 0.9998, 0.5646], ["Ga", 0.6673, 0.1669, 0.5646], ["Ga", 0.8332, 0.4997, 0.5636], ["Ga", 0.9999, 0.8337, 0.5641], ["Ga", 0.9994, 0.3326, 0.5641], ["N", 0.0, 0.5, 0.5498], ["N", 0.1667, 0.8333, 0.5498], ["N", 0.0, 0.0, 0.5498], ["N", 0.1667, 0.3333, 0.5498], ["N", 0.3333, 0.6667, 0.5498], ["N", 0.3333, 0.1667, 0.5498], ["N", 0.5, 0.5, 0.5498], ["N", 0.6667, 0.8333, 0.5498], ["N", 0.5, 0.0, 0.5498], ["N", 0.6667, 0.3333, 0.5498], ["N", 0.8333, 0.6667, 0.5498], ["N", 0.8333, 0.1667, 0.5498], ["Ga", 0.0, 0.5, 0.5064], ["Ga", 0.1667, 0.8333, 0.5064], ["Ga", 0.0, 0.0, 0.5064], ["Ga", 0.1667, 0.3333, 0.5064], ["Ga", 0.3333, 0.6667, 0.5064], ["Ga", 0.3333, 0.1667, 0.5064], ["Ga", 0.5, 0.5, 0.5064], ["Ga", 0.6667, 0.8333, 0.5064], ["Ga", 0.5, 0.0, 0.5064], ["Ga", 0.6667, 0.3333, 0.5064], ["Ga", 0.8333, 0.6667, 0.5064], ["Ga", 0.8333, 0.1667, 0.5064], ["N", 0.1667, 0.6667, 0.4922], ["N", 0.3333, 1.0, 0.4922], ["N", 0.1667, 0.1667, 0.4922], ["N", 0.3333, 0.5, 0.4922], ["N", 0.5, 0.8333, 0.4922], ["N", 0.5, 0.3333, 0.4922], ["N", 0.6667, 0.6667, 0.4922], ["N", 0.8333, 1.0, 0.4922], ["N", 0.6667, 0.1667, 0.4922], ["N", 0.8333, 0.5, 0.4922], ["N", 0.0, 0.8333, 0.4922], ["N", 1.0, 0.3333, 0.4922], ["Ga", 0.1667, 0.6667, 0.4489], ["Ga", 0.3333, 1.0, 0.4489], ["Ga", 0.1667, 0.1667, 0.4489], ["Ga", 0.3333, 0.5, 0.4489], ["Ga", 0.5, 0.8333, 0.4489], ["Ga", 0.5, 0.3333, 0.4489], ["Ga", 0.6667, 0.6667, 0.4489], ["Ga", 0.8333, 1.0, 0.4489], ["Ga", 0.6667, 0.1667, 0.4489], ["Ga", 0.8333, 0.5, 0.4489], ["Ga", 0.0, 0.8333, 0.4489], ["Ga", 1.0, 0.3333, 0.4489], ["N", 0.0, 0.5, 0.4347], ["N", 0.1667, 0.8333, 0.4347], ["N", 0.0, 0.0, 0.4347], ["N", 0.1667, 0.3333, 0.4347], ["N", 0.3333, 0.6667, 0.4347], ["N", 0.3333, 0.1667, 0.4347], ["N", 0.5, 0.5, 0.4347], ["N", 0.6667, 0.8333, 0.4347], ["N", 0.5, 0.0, 0.4347], ["N", 0.6667, 0.3333, 0.4347], ["N", 0.8333, 0.6667, 0.4347], ["N", 0.8333, 0.1667, 0.4347], ["Ga", 0.0, 0.5, 0.3914], ["Ga", 0.1667, 0.8333, 0.3914], ["Ga", 0.0, 0.0, 0.3914], ["Ga", 0.1667, 0.3333, 0.3914], ["Ga", 0.3333, 0.6667, 0.3914], ["Ga", 0.3333, 0.1667, 0.3914], ["Ga", 0.5, 0.5, 0.3914], ["Ga", 0.6667, 0.8333, 0.3914], ["Ga", 0.5, 0.0, 0.3914], ["Ga", 0.6667, 0.3333, 0.3914], ["Ga", 0.8333, 0.6667, 0.3914], ["Ga", 0.8333, 0.1667, 0.3914], ["N", 0.1667, 0.6667, 0.3772], ["N", 0.3333, 1.0, 0.3772], ["N", 0.1667, 0.1667, 0.3772], ["N", 0.3333, 0.5, 0.3772], ["N", 0.5, 0.8333, 0.3772], ["N", 0.5, 0.3333, 0.3772], ["N", 0.6667, 0.6667, 0.3772], ["N", 0.8333, 1.0, 0.3772], ["N", 0.6667, 0.1667, 0.3772], ["N", 0.8333, 0.5, 0.3772], ["N", 0.0, 0.8333, 0.3772], ["N", 1.0, 0.3333, 0.3772], ["H", 0.3333, 1.0, 0.3546], ["H", 0.1667, 0.1667, 0.3546], ["H", 0.3333, 0.5, 0.3546], ["H", 0.5, 0.8333, 0.3546], ["H", 0.6667, 0.6667, 0.3546], ["H", 0.6667, 0.1667, 0.3546], ["H", 0.8333, 0.5, 0.3546], ["H", 0.0, 0.8333, 0.3546], ["H", 1.0, 0.3333, 0.3546], ["Ga", 0.0015, 0.5074, 0.9986], ["Ga", 0.1702, 0.837, 0.0019], ["Ga", 0.0004, 0.0053, 1.0], ["Ga", 0.1699, 0.3361, 0.0063], ["Ga", 0.3325, 0.6639, 0.9989], ["Ga", 0.3339, 0.1644, 0.0], ["Ga", 0.5061, 0.5011, 0.9979], ["Ga", 0.6638, 0.8276, 0.0002], ["Ga", 0.5005, 0.9993, 0.9984], ["Ga", 0.6704, 0.3371, 0.0025], ["Ga", 0.8379, 0.6734, 0.0001], ["Ga", 0.8321, 0.1657, 0.9985], ["N", 0.1677, 0.6665, 0.0142], ["N", 0.3376, 0.0022, 0.0147], ["N", 0.1699, 0.1691, 0.0151], ["N", 0.3395, 0.5006, 0.0143], ["N", 0.4973, 0.8304, 0.0137], ["N", 0.4995, 0.3323, 0.0141], ["N", 0.6685, 0.6652, 0.0147], ["N", 0.8309, 0.0005, 0.0136], ["N", 0.6683, 0.1666, 0.0141], ["N", 0.838, 0.5061, 0.0149], ["N", 0.0044, 0.8416, 0.0147], ["N", 0.0001, 0.3361, 0.0122], ["Ga", 0.1669, 0.6663, 0.0573], ["Ga", 0.3347, 0.0005, 0.0575], ["Ga", 0.1674, 0.1655, 0.0584], ["Ga", 0.3365, 0.502, 0.0578], ["Ga", 0.4995, 0.8332, 0.0568], ["Ga", 0.4995, 0.3335, 0.0572], ["Ga", 0.6669, 0.6662, 0.0574], ["Ga", 0.8325, 0.9998, 0.057], ["Ga", 0.6661, 0.1657, 0.0572], ["Ga", 0.8343, 0.5016, 0.0576], ["Ga", 0.0002, 0.8342, 0.0576], ["Ga", 0.998, 0.3337, 0.0574], ["N", 0.0, 0.5, 0.0717], ["N", 0.1667, 0.8333, 0.0717], ["N", 0.0, 0.0, 0.0717], ["N", 0.1667, 0.3333, 0.0717], ["N", 0.3333, 0.6667, 0.0717], ["N", 0.3333, 0.1667, 0.0717], ["N", 0.5, 0.5, 0.0717], ["N", 0.6667, 0.8333, 0.0717], ["N", 0.5, 0.0, 0.0717], ["N", 0.6667, 0.3333, 0.0717], ["N", 0.8333, 0.6667, 0.0717], ["N", 0.8333, 0.1667, 0.0717], ["Ga", 0.0, 0.5, 0.1151], ["Ga", 0.1667, 0.8333, 0.1151], ["Ga", 0.0, 0.0, 0.1151], ["Ga", 0.1667, 0.3333, 0.1151], ["Ga", 0.3333, 0.6667, 0.1151], ["Ga", 0.3333, 0.1667, 0.1151], ["Ga", 0.5, 0.5, 0.1151], ["Ga", 0.6667, 0.8333, 0.1151], ["Ga", 0.5, 0.0, 0.1151], ["Ga", 0.6667, 0.3333, 0.1151], ["Ga", 0.8333, 0.6667, 0.1151], ["Ga", 0.8333, 0.1667, 0.1151], ["N", 0.1667, 0.6667, 0.1292], ["N", 0.3333, 1.0, 0.1292], ["N", 0.1667, 0.1667, 0.1292], ["N", 0.3333, 0.5, 0.1292], ["N", 0.5, 0.8333, 0.1292], ["N", 0.5, 0.3333, 0.1292], ["N", 0.6667, 0.6667, 0.1292], ["N", 0.8333, 1.0, 0.1292], ["N", 0.6667, 0.1667, 0.1292], ["N", 0.8333, 0.5, 0.1292], ["N", 0.0, 0.8333, 0.1292], ["N", 1.0, 0.3333, 0.1292], ["Ga", 0.1667, 0.6667, 0.1726], ["Ga", 0.3333, 1.0, 0.1726], ["Ga", 0.1667, 0.1667, 0.1726], ["Ga", 0.3333, 0.5, 0.1726], ["Ga", 0.5, 0.8333, 0.1726], ["Ga", 0.5, 0.3333, 0.1726], ["Ga", 0.6667, 0.6667, 0.1726], ["Ga", 0.8333, 1.0, 0.1726], ["Ga", 0.6667, 0.1667, 0.1726], ["Ga", 0.8333, 0.5, 0.1726], ["Ga", 0.0, 0.8333, 0.1726], ["Ga", 1.0, 0.3333, 0.1726], ["N", 0.0, 0.5, 0.1868], ["N", 0.1667, 0.8333, 0.1868], ["N", 0.0, 0.0, 0.1868], ["N", 0.1667, 0.3333, 0.1868], ["N", 0.3333, 0.6667, 0.1868], ["N", 0.3333, 0.1667, 0.1868], ["N", 0.5, 0.5, 0.1868], ["N", 0.6667, 0.8333, 0.1868], ["N", 0.5, 0.0, 0.1868], ["N", 0.6667, 0.3333, 0.1868], ["N", 0.8333, 0.6667, 0.1868], ["N", 0.8333, 0.1667, 0.1868], ["Ga", 0.0, 0.5, 0.2301], ["Ga", 0.1667, 0.8333, 0.2301], ["Ga", 0.0, 0.0, 0.2301], ["Ga", 0.1667, 0.3333, 0.2301], ["Ga", 0.3333, 0.6667, 0.2301], ["Ga", 0.3333, 0.1667, 0.2301], ["Ga", 0.5, 0.5, 0.2301], ["Ga", 0.6667, 0.8333, 0.2301], ["Ga", 0.5, 0.0, 0.2301], ["Ga", 0.6667, 0.3333, 0.2301], ["Ga", 0.8333, 0.6667, 0.2301], ["Ga", 0.8333, 0.1667, 0.2301], ["N", 0.1667, 0.6667, 0.2443], ["N", 0.3333, 1.0, 0.2443], ["N", 0.1667, 0.1667, 0.2443], ["N", 0.3333, 0.5, 0.2443], ["N", 0.5, 0.8333, 0.2443], ["N", 0.5, 0.3333, 0.2443], ["N", 0.6667, 0.6667, 0.2443], ["N", 0.8333, 1.0, 0.2443], ["N", 0.6667, 0.1667, 0.2443], ["N", 0.8333, 0.5, 0.2443], ["N", 0.0, 0.8333, 0.2443], ["N", 1.0, 0.3333, 0.2443], ["H", 0.3333, 1.0, 0.2669], ["H", 0.1667, 0.1667, 0.2669], ["H", 0.3333, 0.5, 0.2669], ["H", 0.5, 0.8333, 0.2669], ["H", 0.6667, 0.6667, 0.2669], ["H", 0.6667, 0.1667, 0.2669], ["H", 0.8333, 0.5, 0.2669], ["H", 0.0, 0.8333, 0.2669], ["H", 1.0, 0.3333, 0.2669], ["O", 0.9819, 0.4794, 0.6602], ["O", 0.9993, 0.314, 0.7209], ["O", 0.481, 0.178, 0.7683], ["O", 0.2154, 0.2789, 0.8521], ["O", 0.3097, 0.2459, 0.9065], ["O", 0.6775, 0.494, 0.7815], ["Sn", 0.6619, 0.6406, 0.6833], ["Lu", 0.5031, 0.3207, 0.9338], ["O", 0.6637, 0.3444, 0.6614], ["Lu", 0.3051, 0.8275, 0.6869], ["O", 0.9631, 0.3613, 0.8321], ["O", 0.8628, 0.7084, 0.9603], ["Lu", 0.768, 0.4622, 0.8778], ["O", 0.4245, 0.2413, 0.717], ["O", 0.32, 0.1529, 0.9587], ["O", 0.8409, 0.0168, 0.7166], ["O", 0.7713, 0.2976, 0.7869], ["Lu", 0.3388, 0.9404, 0.9239], ["O", 0.2132, 0.4554, 0.8942], ["Lu", 0.5174, 0.0043, 0.76], ["Sn", 0.0195, 0.9539, 0.8051], ["O", 0.341, 0.9434, 0.7295], ["O", 0.5458, 0.0576, 0.8204], ["Lu", 0.6899, 0.6696, 0.9283], ["Sn", 0.8176, 0.334, 0.9368], ["Lu", 0.3249, 0.9223, 0.8248], ["O", 0.1342, 0.9407, 0.9128], ["Sn", 0.8906, 0.4693, 0.8108], ["O", 0.3109, 0.6623, 0.6635], ["O", 0.3756, 0.3611, 0.7669], ["Lu", 0.557, 0.2614, 0.8121], ["O", 0.5297, 0.498, 0.9579], ["O", 0.0236, 0.115, 0.8931], ["O", 0.7241, 0.7912, 0.8453], ["O", 0.8165, 0.1719, 0.9566], ["O", 0.0005, 0.0038, 0.6643], ["O", 0.3478, 0.1711, 0.6613], ["O", 0.8338, 0.1397, 0.6639], ["O", 0.6533, 0.8017, 0.6634], ["Sn", 0.8723, 0.9546, 0.8666], ["Sn", 0.2908, 0.2921, 0.8105], ["Lu", 0.1856, 0.7482, 0.7559], ["O", 0.6367, 0.1215, 0.7184], ["O", 0.9074, 0.3755, 0.8974], ["O", 0.5484, 0.6864, 0.7786], ["Sn", 0.0222, 0.7079, 0.9356], ["O", 0.7553, 0.8652, 0.9037], ["Lu", 0.5452, 0.7928, 0.8667], ["O", 0.2614, 0.5859, 0.7601], ["O", 0.2897, 0.5903, 0.9615], ["O", 0.5011, 0.904, 0.9031], ["O", 0.3561, 0.7668, 0.8444], ["O", 0.2894, 0.4646, 0.715], ["Lu", 0.1302, 0.4958, 0.688], ["Lu", 0.8578, 0.6497, 0.7516], ["O", 0.9276, 0.0607, 0.8249], ["O", 0.5453, 0.8203, 0.7262], ["Lu", 0.5267, 0.1811, 0.6844], ["Lu", 0.3488, 0.639, 0.8066], ["O", 0.16, 0.8984, 0.7912], ["Lu", 0.7437, 0.8796, 0.7528], ["O", 0.3641, 0.8316, 0.7854], ["O", 0.033, 0.9199, 0.849], ["O", 0.1534, 0.665, 0.7127], ["O", 0.6786, 0.3505, 0.9622], ["O", 0.2093, 0.411, 0.8007], ["O", 0.4983, 0.4974, 0.6609], ["Lu", 0.1675, 0.3428, 0.7534], ["O", 0.1587, 0.8442, 0.6617], ["Sn", 0.2997, 0.6209, 0.9195], ["O", 0.5474, 0.5333, 0.7209], ["Sn", 0.4364, 0.6194, 0.7398], ["O", 0.7449, 0.4333, 0.73], ["O", 0.6324, 0.2386, 0.9109], ["O", 0.9909, 0.5861, 0.7762], ["Sn", 0.1418, 0.1061, 0.9314], ["O", 0.5001, 0.9857, 0.9582], ["O", 0.1955, 0.7208, 0.9125], ["Lu", 0.6636, 0.9727, 0.6887], ["O", 0.4642, 0.6041, 0.8402], ["O", 0.7277, 0.0425, 0.773], ["O", 0.325, 0.1322, 0.8251], ["O", 0.152, 0.1714, 0.7176], ["O", 0.5921, 0.4713, 0.8971], ["Lu", 0.3353, 0.3288, 0.6873], ["O", 0.0079, 0.0731, 0.9621], ["Lu", 0.5842, 0.1042, 0.8732], ["Sn", 0.9938, 0.154, 0.6903], ["O", 0.3655, 0.0224, 0.8758], ["O", 0.4772, 0.6417, 0.9035], ["O", 0.0592, 0.8455, 0.7345], ["O", 0.5004, 0.9898, 0.6631], ["O", 0.8327, 0.6747, 0.6616], ["Lu", 0.8072, 0.2842, 0.7393], ["O", 0.1351, 0.1341, 0.781], ["O", 0.7375, 0.0429, 0.8634], ["O", 0.8714, 0.6342, 0.9069], ["O", 0.9782, 0.5127, 0.9569], ["O", 0.8482, 0.8038, 0.7835], ["Lu", 0.7792, 0.1365, 0.8168], ["O", 0.7957, 0.7461, 0.7168], ["O", 0.6525, 0.8076, 0.9601], ["O", 0.1796, 0.8362, 0.9618], ["O", 0.8239, 0.5716, 0.8352], ["Lu", 0.0394, 0.3085, 0.8713], ["Lu", 0.9973, 0.8371, 0.6885], ["Lu", 0.4029, 0.4474, 0.8749], ["O", 0.6972, 0.2902, 0.8473], ["Lu", 0.2426, 0.067, 0.7455], ["O", 0.4917, 0.3995, 0.8304], ["Sn", 0.5512, 0.3752, 0.7477], ["Lu", 0.6484, 0.6212, 0.8154], ["O", 0.1489, 0.3138, 0.6638], ["Lu", 0.6704, 0.9675, 0.9341], ["Lu", 0.2174, 0.089, 0.8692]]}, "definitions": "The barrier for holes is the channel's valence edge less the insulator's, and that for electrons is the insulator's conduction edge less the channel's. By our own rule, the glass's valence edge passes over one filled level for every 20 anions, which in oxides usually puts it 0.2 to 0.7 eV under the highest, and with nitrogen can put it further. Its conduction edge passes over up to as many empty levels that are spread over fewer than ten atoms.", "run_times": ["r²SCAN and HSE06 on the channel's crystal (4 atoms): 11 s on 16 vCPUs (Intel Xeon).", "melt, quench and vibrations of the glass with PET-MAD, 6 runs (106 atoms): 995 to 1,423 s each on 4 vCPUs (Intel Xeon).", "r²SCAN relaxation of the glass in the DFT code, 6 runs (106 atoms): 436 to 1,672 s each on 16 vCPUs (AMD EPYC, Intel Xeon).", "levels of the glass in the DFT code, once with HSE06 and twice with dielectric-dependent PBE0, 6 runs (106 atoms): 531 to 968 s each on 16 vCPUs (AMD EPYC, Intel Xeon).", "melt and quench of the insulator on the channel with PET-MAD, 10 runs (283 atoms): 881 to 1,497 s each on 16 vCPUs (AMD EPYC).", "r²SCAN relaxation of the stack in the DFT code, 10 runs (373 atoms): 369 to 1,228 s each on 16 vCPUs (AMD EPYC, Intel Xeon)."]}